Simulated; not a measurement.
{"fragment": "EtCpH", "formula": "C7H10", "abbreviations": {"EtCpH": "1-ethylcyclopentadiene, C7H10"}, "face": "Rh(211)", "about": "Part of a network of reactions for the thermal atomic layer deposition of Rh on itself. The slab was cut from the crystal at rev-vdW-DF2's lattice (a = 3.811 Å), and is 8.4 Å thick, with its lowest 50% of atoms held. It has (111) terraces three atoms wide, between (100) steps. In rev-vdW-DF2's tests of this slab with Cl, CO and an adatom, a finer k-mesh than the energies' moved an energy of adsorption by up to 0.02 eV (1.3%), a wider cell (where the site was the same) by 0.006 eV (0.4%), and more held layers by 0.03 eV (1.7%), where the percentages are of those energies' mean size. The clean slab has no moment in rev-vdW-DF2, but r²SCAN+rVV10 has a magnetic state that is 2 meV an atom lower, which isn't used.", "method": "Plane-wave PAW DFT. rev-vdW-DF2 made the structures and vibrations, from starts that learned potentials proposed, and r²SCAN+rVV10, optB88-vdW and RPBE are single points on those structures. optB88-vdW is close kin to rev-vdW-DF2, so their agreement shows little, and RPBE has no dispersion, so it binds large fragments too weakly. A star marks what is adsorbed. Each fragment is alone in its cell on a clean face, where a film that grows is crowded and rough. Energies are electronic, with no zero-point energy unless they say so. The slab is Rh72, with its lowest 36 atoms held, in a cell of 1.07 nm² by 25 Å, with a dipole correction. Its k-mesh is 2×2 shifted for structures and 3×3 for energies, which are extrapolated from a Gaussian smearing of 0.2 eV. Each energy had a search for lower electronic states. rev-vdW-DF2's also tested for a magnet, and the other methods have spin only where it found one. Free molecules and solids were relaxed in rev-vdW-DF2 too, in cells and meshes of their own, and each method has one cutoff for them and the slab. Atoms count as bonded within 1.22 times the sum of their covalent radii plus 0.1 Å, and hollows of different stacking aren't told apart. Wavenumbers are with the slab held still, so by the reduced mass the stretch of a bond to one of its atoms is too low, by up to about half where that atom is much the lighter.", "search": "The learned potential PET-MAD relaxed 112 starts, which were made by docking it at random sites. It then tried 96 changes to the lowest. Another learned potential relaxed 144 more starts. DFT relaxed 5 of the proposed structures.", "known_errors": ["Against 9 binding energies of H, O and small molecules on Ru, Rh and Ir, derived from measurements, the mean absolute error was 0.33 eV (29% of the mean size) in rev-vdW-DF2, 0.49 (43%) in r²SCAN+rVV10, 0.33 (29%) in optB88-vdW and 0.29 (25%) in RPBE. In rev-vdW-DF2, all of them were too strong. RPBE's error is mostly that of NH₃ and two alkanes, which it binds too weakly or not at all. In rev-vdW-DF2, 7 differences between them of over 0.2 eV (0.61 on average) were 25% off, and 100% had the right sign. So rev-vdW-DF2 missed our pass mark (0.2 eV and 25%, with differences under 50% off and 85% right in sign). Trends between faces are barely tested. No measured case had a halogen, a precursor or a large ligand, or was on Mo or a compound.", "A random 75 early fragments were searched again, about three times as hard and from another seed. In rev-vdW-DF2 that found a state over 0.1 eV lower (3% of a mean formation energy) in 6 of them, by at most 0.8 eV. The larger ones among them had had about 50 to 65 starts on PET-MAD, where later ones have 112."], "first_starts_that_became_something_else_on_PET-MAD": {"cyclo[C(CH2CH3)CCHCHCH2]* + H*": 5, "cyclo[C(CH2CH3)CH2CCHCH]* + H*": 1}, "adsorption_energy_eV": {"reaction": "EtCpH(g) → EtCpH*", "rev-vdW-DF2": -2.96, "r²SCAN+rVV10": -3.35, "optB88-vdW": -2.93, "RPBE": -1.29, "range": "2.06 eV, 78% of their mean size (0.42 eV without RPBE)", "signs": "agree"}, "formation_energy_eV": {"reaction": "7 CH4(g) → EtCpH* + 9 H2(g)", "rev-vdW-DF2": 4.15, "r²SCAN+rVV10": 4.67, "optB88-vdW": 4.16, "RPBE": 6.65, "range": "2.50 eV, 51% of their mean size (0.52 eV without RPBE)", "signs": "agree"}, "desorption": {"about": "Whole, by detailed balance with an ideal gas, assuming that every collision sticks with no barrier, on 15 sites a nm². It may react sooner. The adsorbate's atoms vibrate harmonically on a rigid slab, with imaginary modes and those under 50 cm⁻¹ raised to that, which understates the entropy of what is loosely bound.", "°C": [200, 300, 400], "rev-vdW-DF2_zero_point_change_on_adsorbing_eV": -0.0, "free_energy_of_adsorption_at_10_Pa_eV": {"rev-vdW-DF2": [-1.54, -1.25, -0.96], "r²SCAN+rVV10": [-1.94, -1.65, -1.36], "optB88-vdW": [-1.51, -1.22, -0.93], "RPBE": [0.12, 0.41, 0.7]}, "log10_rate_constant_per_s": {"rev-vdW-DF2": [-12.5, -7.1, -3.3], "r²SCAN+rVV10": [-16.8, -10.6, -6.3], "optB88-vdW": [-12.2, -6.8, -3.1], "RPBE": [5.2, 7.5, 9.1], "range": [22.0, 18.1, 15.4], "range_without_RPBE": [4.6, 3.8, 3.2]}}, "in_rev-vdW-DF2": {"bonded": "C to 1 Rh (×4)", "bonds_to_the_slab_Å": {"C8–Rh(s)": [2.16], "C9–Rh(s)": [2.17], "C11–Rh(s)": [2.19], "C13–Rh(s)": [2.14]}, "own_bonds_Å": {"C1–C5": 1.53, "C5–C8": 1.51, "C8–C9": 1.43, "C9–C11": 1.47, "C11–C13": 1.43, "C8–C15": 1.53, "C13–C15": 1.52}, "bader_charge_e": -0.06, "bader_charges_e": {"C1": 0.02, "C5": 0.06, "C8": -0.07, "C9": -0.1, "C11": -0.09, "C13": -0.09, "C15": 0.03}, "work_function_eV": {"clean": 5.15, "with_it": 4.31}, "d_band_centre_of_the_bonded_atoms_when_clean_eV": -1.59, "largest_move_of_a_slab_atom_Å": 0.07, "wavenumbers_cm-1": "62 77 97 109 138 219 234 258 338 373 409 437 560 596 730 737 761 797 824 876 892 938 946 970 1029 1040 1042 1106 1130 1185 1225 1236 1274 1304 1339 1348 1383 1389 1398 1423 1434 2763 2852 2866 2880 2901 2975 3010 3070 3074 3094", "poses_and_their_eV_above_it_on_the_structures_mesh": [["C to 1 Rh (×4)", 0.0], ["C to 1 Rh (×4)", 0.3], ["H to 1 Rh; C to 1 Rh (×3); C to 2 Rh", 0.34]], "structure_Å": "C1 0.00 0.00 2.47; H2 0.13 0.21 1.39; H3 0.99 0.05 2.95; H4 -0.62 0.80 2.89; C5 -0.66 -1.36 2.67; H6 -0.78 -1.55 3.76; H7 -1.70 -1.35 2.27; C8 0.10 -2.53 2.08; C9 -0.40 -3.87 2.08; H10 -1.41 -4.17 2.38; C11 0.73 -4.81 2.08; H12 0.63 -5.86 2.37; C13 1.95 -4.07 2.06; H14 2.90 -4.46 2.41; C15 1.62 -2.59 2.22; H16 1.90 -2.27 3.25; H17 2.16 -1.93 1.53; Rh(s) -0.49 -3.06 0.07; Rh(s) 1.60 -4.78 0.07"}, "run_times": ["a search for a fragment's poses with the learned potential PET-MAD (89 atoms): 1,026 s on 16 vCPUs (Intel Xeon).", "relaxations with a learned potential, and not DFT (89 atoms): 22 s on one shared H100.", "rev-vdW-DF2 relaxation of a slab, 6 runs (72 to 89 atoms): 34 to 455 s each on 16 vCPUs (AMD EPYC, Intel Xeon).", "rev-vdW-DF2 single point on a slab, with a search for lower electronic states, 3 runs (72 to 89 atoms): 25 to 560 s each on 16 vCPUs (AMD EPYC).", "r²SCAN+rVV10 single point on a slab, with a search for lower electronic states, 2 runs (72 to 89 atoms): 122 to 168 s each on 16 vCPUs (AMD EPYC).", "optB88-vdW single point on a slab, with a search for lower electronic states, 2 runs (72 to 89 atoms): 38 to 111 s each on 16 vCPUs (AMD EPYC, Intel Xeon).", "RPBE single point on a slab, with a search for lower electronic states, 2 runs (72 to 89 atoms): 29 to 74 s each on 16 vCPUs (AMD EPYC, Intel Xeon).", "rev-vdW-DF2 force constants of an adsorbate by finite differences in the DFT code, 3 runs (89 atoms): 721 to 2,125 s each on 16 vCPUs (AMD EPYC, Intel Xeon)."]}